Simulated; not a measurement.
{"formula": "Zn2In2S5", "space_group": "R3m", "property": "relaxed structure and ground state", "method": {"name": "PBE+D3", "program": "dft", "in_general": "The crystal is relaxed with density functional theory in a plane-wave PAW code, using PBE+D3, with spin. That is PBE, a GGA functional, with the D3(BJ) correction for dispersion forces. DFT starts from a learned potential's guess (PET-MAD or PET-OMat) where that lies near the starting structure, and from the starting structure too where the guess goes far. A few collinear magnetic orders are tried wherever a moment survives, and the relaxation keeps the starting symmetry unless such an order lowers it. All this is at 0 K, for perfectly ordered crystals, without zero-point energy, spin–orbit coupling or a Hubbard U."}, "values": {"volume_Å3_per_atom": 21.82, "density_g_per_cm3": 4.4, "formation_energy_eV_per_atom": -0.631, "band_gap_eV": 0.17, "least_direct_gap_eV": 0.17, "magnetic_order": "none"}, "structure": {"cell": {"a": 3.871, "c": 45.413}, "sites": [["Zn", "3a", 0, 0, 0], ["Zn", "3a", 0, 0, 0.1688], ["In", "3a", 0, 0, 0.4072], ["In", "3a", 0, 0, 0.5848], ["S", "3a", 0, 0, 0.0969], ["S", "3a", 0, 0, 0.2228], ["S", "3a", 0, 0, 0.352], ["S", "3a", 0, 0, 0.4879], ["S", "3a", 0, 0, 0.9507]], "relaxed_in": "PBE+D3", "starting_structure": "a calculated one from the Materials Project", "before_relaxation": {"space_group": "R3m", "cell": {"a": 3.922, "c": 46.897}, "sites": [["Zn", "3a", 0, 0, 0], ["Zn", "3a", 0, 0, 0.1711], ["In", "3a", 0, 0, 0.4051], ["In", "3a", 0, 0, 0.5868], ["S", "3a", 0, 0, 0.094], ["S", "3a", 0, 0, 0.2259], ["S", "3a", 0, 0, 0.3517], ["S", "3a", 0, 0, 0.4911], ["S", "3a", 0, 0, 0.9521]]}}, "notes_on_the_results": {"notes": ["Relaxed Zn₂In₂S₅: space group R3m, 9 atoms in the primitive cell, 21.82 Å³ per atom, 4.40 g/cm³", "Neighbours: Zn1 and Zn2 have 4 S at 2.24 to 2.45 Å [ZnS₄ tetrahedron, angles 106 to 113°]. In1 has 4 S (3 at 2.47 and 1 at 2.51 Å) [InS₄ tetrahedron, angles 103 to 115°]. In2 has 6 S (3 at 2.59 and 3 at 2.68 Å) [InS₆ octahedron, angles 85 to 97°]. S1 has 3 In at 2.47 Å. S2 and S5 have 1 Zn at 2.24 to 2.45 Å and 3 In at 2.59 to 2.68 Å. S3 has 3 Zn at 2.39 Å and 1 In at 2.51 Å. S4 has 3 Zn at 2.33 Å. The shortest Zn–Zn distance is 3.87 Å and In–In 3.87 Å.", "The strongest bonds, judged by their lengths, form layers, and the shortest contact between those is Zn–S at 3.27 Å.", "Formation energy: −0.631 eV per atom, from hcp Zn (space group P6_3/mmc), fcc In (space group Fm-3m, not its usual form) and orthorhombic S₈ (space group Fddd).", "Magnetism: no moments survive from a start with parallel spins.", "Band gap (PBE+D3): 0.17 eV, direct, at Γ. The valence bands are as high at the zone-boundary point k = (0, 0, 1.5), to within 0.01 eV. Here k is in the reciprocal axes of the conventional cell."]}, "run_times": {"this_calculation": ["PBE+D3 single point, 4 runs (9 atoms): from 4 s (100 k-points, light settings) to 6 s (200 k-points) on 4 vCPUs (AMD EPYC), summing to 20 s.", "PBE+D3 relaxation, 2 runs (9 atoms, 200 k-points): 5 s (2 steps) and 14 s (7 steps) on 4 vCPUs (AMD EPYC).", "PBE+D3 single point with band energies, 2 runs (9 atoms, 128 k-points): 6 s (bands at 13 k-points) and 12 s (bands at 88 k-points) on 4 vCPUs (AMD EPYC).", "s-dftd3, D3 dispersion energies at several volumes (9 atoms): 1 s on 4 vCPUs (AMD EPYC).", "Together these used 3.9 vCPU-minutes."]}}